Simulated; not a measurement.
{"formula": "Ca2Sb2S5", "space_group": "P2_1/c", "property": "Mössbauer parameters", "of": {"nucleus": "121Sb"}, "method": {"name": "r²SCAN+rVV10", "program": "dft", "known_error": "In our tests its isomer shifts missed 16 measured ones by 0.5 mm/s on average, and its quadrupole couplings missed 83 measured ones of various elements, three of them Sb's, by 10% in the median."}, "notes": ["The parameters are for atoms at rest. Velocities are for the γ ray of 37.13 keV. The coupling is eQVzz, for the ground level's tabulated quadrupole moment Q of −543 mb (Stone, IAEA, INDC(NDS)-0833, 2021). A site's number counts its element's sites in the structure's order.", "The isomer shift is against InSb, from the density at the nucleus by a straight line that is fitted to the measured shifts of 16 sites. In our tests that line put InSb itself at +0.47 mm/s, and not at zero. How well it ranks similar crystals hasn't been tested.", "Spin–orbit coupling is left out, which can move the gradients at and beside Sb. In our tests it moved some heavy elements' by next to nothing, and Bi's in Bi₂Se₃ by over half.", "The remaining notes are on the crystal's structure and ground state.", "The gap in r²SCAN+rVV10 is typically 20 to 30% too narrow, by our tests."], "values": {"sites": {"Sb1": {"isomer_shift_mm_per_s": -4.33, "quadrupole_coupling_mm_per_s": 9.36, "Vzz_1e21_V_per_m2": -21.3, "asymmetry": 0.12, "Vzz_axis": "at 53° to its shortest bond (to S)"}, "Sb2": {"isomer_shift_mm_per_s": -5.06, "quadrupole_coupling_mm_per_s": 10.12, "Vzz_1e21_V_per_m2": -23.1, "asymmetry": 0.4, "Vzz_axis": "at 36° to its shortest bond (to S)"}}, "mean_isomer_shift_mm_per_s": -4.7}, "structure": {"cell": {"a": 15.04, "b": 5.689, "c": 11.33, "beta": 111.17}, "sites": [["Ca", "4e", 0.1059, 0.2211, 0.3068], ["Ca", "4e", 0.3342, 0.231, 0.1672], ["Sb", "4e", 0.124, 0.7421, 0.5721], ["Sb", "4e", 0.3846, 0.6596, 0.9467], ["S", "4e", 0.0976, 0.7225, 0.2754], ["S", "4e", 0.1209, 0.191, 0.0633], ["S", "4e", 0.2983, 0.7309, 0.1581], ["S", "4e", 0.3044, 0.2206, 0.4033], ["S", "4e", 0.4998, 0.0111, 0.6534]], "relaxed_in": "r²SCAN+rVV10", "starting_structure": "a measured one from the Crystallography Open Database"}, "ground_state": {"method": "r²SCAN+rVV10", "program": "dft", "energy_above_hull_meV_per_atom": 1, "magnetic_order": "none"}, "notes_on_the_results": {"notes": ["By Löwdin's projections, Sb1's valence shell holds 1.77 s and 2.46 p electrons, of which the p orbital along the axis of Vzz holds 0.98 electrons, and the two across it 0.74 each on average; Sb2's valence shell holds 1.82 s and 2.39 p electrons, of which the p orbital along the axis of Vzz holds 0.94 electrons, and the two across it 0.73 each on average. These counts move charge from anions to cations, so they compare only between sites with like neighbours, and to about 0.03 electron. In our tests such counts followed large changes of a gradient, but not always those of about 10%. In a few test crystals an s electron was worth about −19 mm/s of shift, and a p electron +1."]}, "run_times": {"this_property": ["r²SCAN+rVV10 single point with electric field gradients (36 atoms, 48 k-points): 15 s on 16 vCPUs (AMD EPYC).", "r²SCAN+rVV10 single point (36 atoms, 48 k-points): 35 s on 16 vCPUs (AMD EPYC).", "Together these used 13 vCPU-minutes."]}}